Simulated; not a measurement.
{"formula": "Mg2Pd3P", "space_group": "R-3m", "property": "Bader charges", "method": {"name": "r²SCAN, with Bader's analysis of the density", "program": "our DFT code", "known_error": "In our tests on over 100 crystals, our DFT code's and VASP's mean charges of an element differed by 0.01 e in the median, and by about 0.3 e at most, in perchlorates, where our DFT code's match a calculation with all the electrons."}, "notes": ["A Bader charge is not an oxidation state: in a salt it's usually smaller, and in an alloy it also counts how the atoms share the space.", "Our own script averages the atoms' charges, and gives any maximum of the density on a bond between two like atoms of a non-metal or metalloid to those atoms.", "Electrons between the atoms, as in an electride, count as an atom's unless the density has a maximum there."], "structure": {"cell": {"a": 5.439, "c": 11.107}, "sites": [["Mg", "6c", 0, 0, 0.3724], ["Pd", "9d", 0.5, 0, 0.5], ["P", "3a", 0, 0, 0]], "relaxed_in": "r²SCAN", "starting_structure": "a calculated one from the Alexandria database"}, "values": {"mean_charges_e": {"Mg": 1.59, "Pd": -0.91, "P": -0.44}, "mean_basin_volumes_Å3": {"Mg": 6.3, "Pd": 21.8, "P": 16.7}}, "ground_state": {"method": "r²SCAN", "program": "our DFT code", "energy_above_hull_meV_per_atom": 56, "magnetic_order": "none"}, "run_times": {"this_property": ["Our DFT code, r²SCAN single point with Bader charges (6 atoms, 10×10×10 k-mesh): 20 s on 4 vCPUs (AMD EPYC)."]}}